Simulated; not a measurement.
{"material": "TiN(001) on ZnO(11−20) (wurtzite structure)", "family": "metal films on oxides and halides", "design": {"metal": "TiN(001)", "substrate": "ZnO(11-20)"}, "interface": "TiN(001) on ZnO(11−20) (wurtzite structure)", "metal_structure": "rock salt", "model": "A clean film on a clean face, at 0 K. It is strained to a common cell with at least six of its atoms to a layer, and never to a smaller one or a multiple of that, even where the two lattices match, so it usually meets the face at many different sites. The work of adhesion is the work to part them, or twice the metal's surface energy if that is less. The contact angle follows from it by the Young–Dupré equation.", "method": "r²SCAN+rVV10 with PAW at 450 eV, in the DFT code. The learned potential PET-MAD searched for the face's reconstruction and the film's placing, and DFT relaxed the lowest that it found, with the ceramic's lower half held and the film's outer layers rigid. There is no dipole correction. Each material's crystal and surface energy, and an insulator's band edges, were calculated once beforehand, and aren't among this design's timed runs.", "check_against_measurements": {"summary": "The work of adhesion was compared with published wetting, mostly read at second hand (Harding 1970, Ogino 1973, Li 1992, Gladkikh 2015, and others). Nearly all is of liquid drops, whose works were divided by 0.78, the median ratio of the liquids' measured tensions to the calculated surface energies. On 46 pairs, changes were 0.73 J/m² off, against 0.84 for predicting none, but changes of substrate alone were no better than predicting none, and Fe, Co and Ni on silica came out about 1 J/m² too low. So the least change is supported only for a change of metal. A single contact angle, fitted to all pairs, does better, at 0.60. Pairs that reacted in the laboratory were left out, though some are allowed here, such as Ti on MgO. The angle was not scored, and the height and the barrier are unchecked. Three pairs that were found later, on Y₂O₃ and BaTiO₃, were missed by 0.4 to 0.6 J/m², and leave those figures nearly as they are. Only 16 of the listed crystals were compared, so the rest are unchecked, as are films of Sb, Bi and compounds.", "properties": {"work of adhesion": {"bar": "missed, with an error in a change of 0.73 J/m² where at most 0.45 was allowed, and 73% of signs right where 80% were needed", "least_change_taken_as_resolved": "0.8 J/m²"}}, "failed": {"a work of adhesion's change between two substrates": "an error in a change of 0.68 J/m², against a bar of 0.45 and 0.60 for predicting no change"}}, "warnings": ["A barrier below about 1 eV may be no barrier at all, since r²SCAN's Fermi level stops near its own conduction edge, which lies up to 0.8 eV below HSE06's.", "The film is perfectly ordered, and none of its elements is let gather at a face. Its contact angle is only formal."], "caution": "Some of these results are doubtful; see the notes after them.", "work_of_adhesion_J_per_m2": 1.31, "work_to_part_J_per_m2": 1.31, "work_to_part_before_sides_relax_J_per_m2": 3.05, "work_to_part_by_PET_MAD_J_per_m2": 0.83, "given_back_as_sides_relax_J_per_m2": {"film": 0.55, "ceramic": 1.19}, "contact_angle_degrees": 106, "metal_surface_energy_J_per_m2": 1.78, "ceramic_surface_energy_mean_of_both_faces_J_per_m2": 1.36, "first_layer_above_highest_ceramic_atom_angstrom": 2.03, "first_layer_to_nearest_ceramic_atom": {"N–Zn": {"least_angstrom": 2.21, "mean_angstrom": 2.77, "film_atoms": 10, "film_atoms_near_the_least": 3, "near_means_within_angstrom": 0.35}, "N–O": {"least_angstrom": 2.63, "mean_angstrom": 2.82, "film_atoms": 10, "film_atoms_near_the_least": 9, "near_means_within_angstrom": 0.35}, "Ti–Zn": {"least_angstrom": 2.57, "mean_angstrom": 2.94, "film_atoms": 10, "film_atoms_near_the_least": 3, "near_means_within_angstrom": 0.35}, "Ti–O": {"least_angstrom": 1.83, "mean_angstrom": 2.58, "film_atoms": 10, "film_atoms_near_the_least": 6, "near_means_within_angstrom": 0.35}}, "in_the_top_angstrom_of_a_cell_of_the_bare_face": "2 O and 2 Zn", "area_angstrom2": 87.1, "film_principal_strains": [0.0434, -0.0651], "angle_as_laid_between_film_shortest_in_plane_bond_and_face_shortest_repeat_degrees": 41.9, "k_mesh": [5, 2, 1], "electron_barrier_with_HSE06_edges_eV": -0.49, "ceramic_HSE06_gap_on_its_mesh_eV": 2.56, "barrier_range_over_the_middle_atoms_eV": 0.36, "barrier_definition": "The bulk's HSE06 conduction edge, lined up on the electrostatic potential at the slab's middle atoms, less the slab's r²SCAN+rVV10 Fermi level. The range is the span of those atoms' line-ups. That span is between single sites of a thin, relaxed slab, and isn't the mean's error. In 173 test designs the innermost atoms alone moved the mean by at most about 0.25 eV.", "bulk_HSE06_and_r2SCAN_edges_seconds_on_16_CPUs": 14, "structure_relaxed_by_PET_MAD": {"cell_angstrom": [[-5.586, 0.0, 0.0], [0.0, -15.586, 0.0], [0.0, 0.0, 27.724]], "elements": ["Zn", "Zn", "Zn", "Zn", "Zn", "Zn", "O", "O", "O", "O", "O", "O", "Zn", "Zn", "Zn", "Zn", "Zn", "Zn", "O", "O", "O", "O", "O", "O", "Zn", "Zn", "Zn", "Zn", "Zn", "Zn", "O", "O", "O", "O", "O", "O", "Zn", "Zn", "Zn", "O", "O", "O", "Zn", "Zn", "Zn", "O", "O", "O", "Zn", "Zn", "Zn", "O", "O", "O", "Zn", "Zn", "Zn", "O", "O", "O", "Zn", "Zn", "Zn", "Zn", "Zn", "Zn", "O", "O", "O", "O", "O", "O", "Ti", "Ti", "Ti", "Ti", "Ti", "Ti", "Ti", "Ti", "Ti", "Ti", "N", "N", "N", "N", "N", "N", "N", "N", "N", "N", "Ti", "Ti", "Ti", "Ti", "Ti", "Ti", "Ti", "Ti", "Ti", "Ti", "N", "N", "N", "N", "N", "N", "N", "N", "N", "N", "Ti", "Ti", "Ti", "Ti", "Ti", "Ti", "Ti", "Ti", "Ti", "Ti", "N", "N", "N", "N", "N", "N", "N", "N", "N", "N", "Ti", "Ti", "Ti", "Ti", "Ti", "Ti", "Ti", "Ti", "Ti", "Ti", "N", "N", "N", "N", "N", "N", "N", "N", "N", "N"], "positions_angstrom": [[-3.511, -5.309, 5.737], [-3.511, -0.114, 5.737], [-3.511, -10.504, 5.737], [-2.074, -7.906, 5.732], [-2.074, -2.711, 5.732], [-2.074, -13.102, 5.732], [-3.763, -7.137, 5.5], [-3.763, -1.941, 5.5], [-3.763, -12.332, 5.5], [-1.825, -9.733, 5.5], [-1.825, -4.538, 5.5], [-1.825, -14.929, 5.5], [-0.907, -5.173, 7.08], [-0.907, -15.564, 7.08], [-0.907, -10.369, 7.08], [-4.68, -7.77, 7.082], [-4.68, -2.575, 7.082], [-4.68, -12.966, 7.082], [-0.948, -7.146, 7.118], [-0.948, -1.95, 7.118], [-0.948, -12.341, 7.118], [-4.639, -9.743, 7.119], [-4.639, -4.547, 7.119], [-4.639, -14.938, 7.119], [-3.724, -5.197, 8.748], [-3.724, -0.002, 8.748], [-3.724, -10.393, 8.748], [-1.862, -7.795, 8.748], [-1.862, -2.6, 8.748], [-1.862, -12.991, 8.748], [-3.724, -7.169, 8.748], [-3.724, -1.973, 8.748], [-3.724, -12.364, 8.748], [-1.862, -9.767, 8.748], [-1.862, -4.571, 8.748], [-1.862, -14.962, 8.748], [-0.925, -5.125, 10.372], [-0.91, -0.114, 10.286], [-0.878, -10.408, 10.264], [-0.997, -7.126, 10.428], [-0.954, -2.085, 10.456], [-0.9, -12.36, 10.331], [-4.707, -7.711, 10.332], [-4.625, -2.608, 10.373], [-4.692, -13.111, 10.233], [-4.657, -9.689, 10.352], [-4.592, -4.611, 10.468], [-4.633, -15.055, 10.431], [-3.635, -5.244, 12.086], [-3.653, -15.564, 12.094], [-3.652, -10.42, 11.821], [-3.852, -7.264, 12.122], [-3.793, -1.963, 12.106], [-3.693, -12.349, 11.745], [-1.968, -7.813, 11.983], [-1.913, -2.561, 12.139], [-1.936, -13.125, 11.794], [-1.827, -9.776, 11.922], [-1.766, -4.593, 12.156], [-1.78, -15.051, 11.936], [-0.633, -5.542, 13.45], [-0.582, 0.255, 13.437], [-0.97, -10.76, 13.264], [-4.882, -8.364, 13.381], [-4.972, -2.666, 13.49], [-4.749, -12.71, 13.276], [-0.995, -7.422, 13.665], [-1.021, -1.64, 13.689], [-1.086, -12.652, 13.468], [-4.63, -10.299, 13.583], [-4.567, -4.538, 13.692], [-4.396, -14.559, 13.641], [-7.004, -26.264, 16.031], [-6.977, -23.141, 15.802], [-7.001, -20.009, 16.042], [-6.982, -16.981, 15.802], [-6.991, -29.286, 15.918], [-9.792, -26.22, 15.825], [-9.758, -23.118, 16.042], [-9.777, -20.068, 15.811], [-9.76, -16.897, 16.027], [-9.768, -29.496, 15.845], [-8.378, -24.682, 15.802], [-8.376, -21.582, 15.808], [-8.388, -18.488, 15.806], [-8.359, -15.384, 15.832], [-8.4, -27.812, 15.814], [-5.592, -24.676, 15.878], [-5.596, -21.579, 15.878], [-5.568, -18.493, 15.875], [-5.616, -15.385, 15.858], [-5.567, -27.808, 15.869], [-8.402, -27.83, 17.967], [-8.381, -24.699, 17.983], [-8.38, -21.586, 17.996], [-8.384, -18.475, 17.991], [-8.369, -15.353, 17.974], [-5.571, -27.828, 17.974], [-5.592, -24.698, 17.993], [-5.59, -21.585, 18.002], [-5.582, -18.476, 18.0], [-5.603, -15.353, 17.977], [-6.987, -26.266, 17.999], [-6.984, -23.143, 17.947], [-6.984, -20.029, 18.007], [-6.982, -16.925, 17.947], [-6.984, -29.373, 17.955], [-9.778, -26.255, 17.941], [-9.775, -23.143, 18.008], [-9.775, -20.035, 17.953], [-9.775, -16.912, 17.997], [-9.778, -29.397, 17.945], [-6.984, -26.264, 20.112], [-6.984, -23.147, 20.112], [-6.984, -20.03, 20.112], [-6.984, -16.912, 20.112], [-6.984, -29.382, 20.112], [-9.777, -26.264, 20.112], [-9.777, -23.147, 20.112], [-9.777, -20.03, 20.112], [-9.777, -16.912, 20.112], [-9.777, -29.382, 20.112], [-8.38, -24.706, 20.112], [-8.38, -21.588, 20.112], [-8.38, -18.471, 20.112], [-8.38, -15.354, 20.112], [-8.38, -27.823, 20.112], [-5.587, -24.706, 20.112], [-5.587, -21.588, 20.112], [-5.587, -18.471, 20.112], [-5.587, -15.354, 20.112], [-5.587, -27.823, 20.112], [-8.38, -27.823, 22.224], [-8.38, -24.706, 22.224], [-8.38, -21.588, 22.224], [-8.38, -18.471, 22.224], [-8.38, -15.354, 22.224], [-5.587, -27.823, 22.224], [-5.587, -24.706, 22.224], [-5.587, -21.588, 22.224], [-5.587, -18.471, 22.224], [-5.587, -15.354, 22.224], [-6.984, -26.264, 22.224], [-6.984, -23.147, 22.224], [-6.984, -20.03, 22.224], [-6.984, -16.912, 22.224], [-6.984, -29.382, 22.224], [-9.777, -26.264, 22.224], [-9.777, -23.147, 22.224], [-9.777, -20.03, 22.224], [-9.777, -16.912, 22.224], [-9.777, -29.382, 22.224]]}, "structure_relaxed_by_DFT": {"cell_angstrom": [[-5.586, 0.0, 0.0], [0.0, -15.586, 0.0], [0.0, 0.0, 27.724]], "elements": ["Zn", "Zn", "Zn", "Zn", "Zn", "Zn", "O", "O", "O", "O", "O", "O", "Zn", "Zn", "Zn", "Zn", "Zn", "Zn", "O", "O", "O", "O", "O", "O", "Zn", "Zn", "Zn", "Zn", "Zn", "Zn", "O", "O", "O", "O", "O", "O", "Zn", "Zn", "Zn", "O", "O", "O", "Zn", "Zn", "Zn", "O", "O", "O", "Zn", "Zn", "Zn", "O", "O", "O", "Zn", "Zn", "Zn", "O", "O", "O", "Zn", "Zn", "Zn", "Zn", "Zn", "Zn", "O", "O", "O", "O", "O", "O", "Ti", "Ti", "Ti", "Ti", "Ti", "Ti", "Ti", "Ti", "Ti", "Ti", "N", "N", "N", "N", "N", "N", "N", "N", "N", "N", "Ti", "Ti", "Ti", "Ti", "Ti", "Ti", "Ti", "Ti", "Ti", "Ti", "N", "N", "N", "N", "N", "N", "N", "N", "N", "N", "Ti", "Ti", "Ti", "Ti", "Ti", "Ti", "Ti", "Ti", "Ti", "Ti", "N", "N", "N", "N", "N", "N", "N", "N", "N", "N", "Ti", "Ti", "Ti", "Ti", "Ti", "Ti", "Ti", "Ti", "Ti", "Ti", "N", "N", "N", "N", "N", "N", "N", "N", "N", "N"], "positions_angstrom": [[-3.511, -5.309, 5.737], [-3.511, -0.114, 5.737], [-3.511, -10.504, 5.737], [-2.074, -7.906, 5.732], [-2.074, -2.711, 5.732], [-2.074, -13.102, 5.732], [-3.763, -7.137, 5.5], [-3.763, -1.941, 5.5], [-3.763, -12.332, 5.5], [-1.825, -9.733, 5.5], [-1.825, -4.538, 5.5], [-1.825, -14.929, 5.5], [-0.907, -5.173, 7.08], [-0.907, -15.564, 7.08], [-0.907, -10.369, 7.08], [-4.68, -7.77, 7.082], [-4.68, -2.575, 7.082], [-4.68, -12.966, 7.082], [-0.948, -7.146, 7.118], [-0.948, -1.95, 7.118], [-0.948, -12.341, 7.118], [-4.639, -9.743, 7.119], [-4.639, -4.547, 7.119], [-4.639, -14.938, 7.119], [-3.724, -5.197, 8.748], [-3.724, -0.002, 8.748], [-3.724, -10.393, 8.748], [-1.862, -7.795, 8.748], [-1.862, -2.6, 8.748], [-1.862, -12.991, 8.748], [-3.724, -7.169, 8.748], [-3.724, -1.973, 8.748], [-3.724, -12.364, 8.748], [-1.862, -9.767, 8.748], [-1.862, -4.571, 8.748], [-1.862, -14.962, 8.748], [-0.863, -5.075, 10.352], [-0.861, -0.139, 10.218], [-0.899, -10.475, 10.267], [-0.952, -7.057, 10.364], [-0.885, -2.105, 10.414], [-1.019, -12.413, 10.446], [-4.676, -7.688, 10.377], [-4.556, -2.618, 10.409], [-4.742, -13.067, 10.321], [-4.721, -9.667, 10.278], [-4.518, -4.605, 10.466], [-4.616, -15.026, 10.407], [-3.49, -5.231, 12.056], [-3.588, -15.583, 12.014], [-3.692, -10.46, 11.659], [-3.801, -7.237, 12.141], [-3.662, -1.964, 12.096], [-3.904, -12.337, 11.942], [-1.908, -7.729, 11.931], [-1.767, -2.518, 12.16], [-2.098, -13.111, 12.028], [-1.936, -9.642, 11.663], [-1.631, -4.556, 12.156], [-1.778, -15.034, 11.749], [-0.442, -5.567, 13.352], [-0.478, 0.391, 13.226], [-1.605, -10.341, 13.398], [-4.706, -8.491, 13.453], [-4.774, -2.629, 13.545], [-5.235, -11.986, 13.48], [-0.79, -7.457, 13.586], [-0.782, -1.494, 13.608], [-1.068, -13.418, 13.725], [-3.769, -10.202, 13.67], [-4.403, -4.522, 13.648], [-4.086, -14.461, 13.582], [-6.478, -26.165, 15.856], [-6.558, -23.073, 15.71], [-6.562, -19.936, 15.914], [-6.564, -16.901, 15.701], [-6.624, -29.248, 15.691], [-9.256, -26.186, 15.691], [-9.314, -23.052, 15.935], [-9.338, -20.031, 15.705], [-9.318, -16.854, 15.922], [-9.399, -29.538, 15.323], [-7.904, -24.609, 15.79], [-7.94, -21.518, 15.717], [-7.954, -18.43, 15.738], [-7.955, -15.316, 15.748], [-7.955, -27.757, 15.802], [-5.116, -24.601, 15.768], [-5.153, -21.539, 15.828], [-5.142, -18.413, 15.76], [-5.178, -15.328, 15.817], [-5.105, -27.786, 15.679], [-7.946, -27.779, 17.87], [-7.911, -24.661, 17.891], [-7.931, -21.519, 17.898], [-7.941, -18.415, 17.891], [-7.938, -15.256, 17.889], [-5.119, -27.787, 17.853], [-5.137, -24.641, 17.887], [-5.152, -21.52, 17.91], [-5.145, -18.41, 17.893], [-5.159, -15.26, 17.889], [-6.523, -26.221, 17.891], [-6.535, -23.086, 17.858], [-6.542, -19.964, 17.894], [-6.545, -16.848, 17.843], [-6.542, -29.307, 17.848], [-9.324, -26.204, 17.833], [-9.325, -23.087, 17.899], [-9.337, -19.969, 17.847], [-9.337, -16.84, 17.886], [-9.336, -29.328, 17.86], [-6.539, -26.203, 20.004], [-6.539, -23.086, 20.004], [-6.539, -19.969, 20.004], [-6.539, -16.851, 20.004], [-6.539, -29.32, 20.004], [-9.332, -26.203, 20.004], [-9.332, -23.086, 20.004], [-9.332, -19.969, 20.004], [-9.332, -16.851, 20.004], [-9.332, -29.32, 20.004], [-7.935, -24.644, 20.004], [-7.935, -21.527, 20.004], [-7.935, -18.41, 20.004], [-7.935, -15.293, 20.004], [-7.935, -27.762, 20.004], [-5.142, -24.644, 20.004], [-5.142, -21.527, 20.004], [-5.142, -18.41, 20.004], [-5.142, -15.293, 20.004], [-5.142, -27.762, 20.004], [-7.935, -27.762, 22.116], [-7.935, -24.644, 22.116], [-7.935, -21.527, 22.116], [-7.935, -18.41, 22.116], [-7.935, -15.293, 22.116], [-5.142, -27.762, 22.116], [-5.142, -24.644, 22.116], [-5.142, -21.527, 22.116], [-5.142, -18.41, 22.116], [-5.142, -15.293, 22.116], [-6.539, -26.203, 22.116], [-6.539, -23.086, 22.116], [-6.539, -19.969, 22.116], [-6.539, -16.851, 22.116], [-6.539, -29.32, 22.116], [-9.332, -26.203, 22.116], [-9.332, -23.086, 22.116], [-9.332, -19.969, 22.116], [-9.332, -16.851, 22.116], [-9.332, -29.32, 22.116]]}, "notes_on_the_results": {"known_limit": "The size of a negative barrier is unsure. Such a value says only that this method finds no barrier, with r²SCAN+rVV10's Fermi level above even HSE06's bulk conduction edge. Electrons can then enter the ceramic and bend its bands over 1 to 3 nm, so the value depends on the depth at which it's read, which here is the middle of a thin slab. On TiO₂ and titanates, and less so on NaTaO₃ and WO₃, a negative value may come more from the line-up than from bending, as it depends on which atoms place the edge. Which atoms place the edge correctly wasn't established.", "warnings": ["Relaxed from where they part, the two sides would give 1.44 J/m². The work to part is less, since a side lies lower when it's relaxed as it was first made."]}, "run_times": ["search of a film's placings with PET-MAD (152 atoms): 91 s on 16 vCPUs (AMD EPYC).", "r²SCAN+rVV10 relaxation of a slab, 6 runs (72 to 152 atoms): 44 to 3,103 s each on 16 vCPUs (AMD EPYC, Intel Xeon).", "r²SCAN+rVV10 levels of a slab (152 atoms): 90 s on 16 vCPUs (AMD EPYC)."]}